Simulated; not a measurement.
{"formula": "Ba3SrS4", "space_group": "P4/mmm", "property": "orbital make-up of the electronic states", "method": {"name": "r²SCAN+rVV10, with Löwdin's projections of the states", "program": "our DFT code", "known_error": "In our tests on 61 crystals, our DFT code and VASP agreed within 0.05 eV on a centre and 1 point on a share nine times in ten, but another choice of orbitals often changes a share by 10 to 60% of itself, and typically moves a centre by 0.1 eV, or by 0.3 for an early metal's d and 0.7 for a metal's p."}, "notes": ["Our DFT code projects the states on free atoms' orbitals, made orthogonal by Löwdin's method, and our own script averages over energy, so counts and shares are approximate.", "A shell's centre is the mean energy of the middle 80% of its filled states, over all its element's atoms, and its marks are the means around their 10% and 90% points. Its count includes its share of the bonds, so a formally empty shell has one too.", "Energies are from the valence-band top, and states are counted down to −17 eV. A shell may have gaps between its marks, so its centre is a mean and needn't be a level. Weight in a distant band can pull a mark far out, and the centre too.", "The shares of the highest filled and the lowest empty state are means over any states that are degenerate with them. Those within 0.3 eV can differ, since a flatter band nearby can outweigh that state.", "The rest of the states lies in shells that aren't named, such as most elements' outer s, or in no orbital, as between the atoms. Most metals' empty p shells aren't projected on, so their neighbours' counts and shares take in part of that weight.", "The empty d shells of Ba and Sr are projected on for the shares, and not for the counts.", "The d shells of Ba and Sr are wide enough to take in part of the neighbours' states, so their weight in the filled states can be too high.", "These states are calculated without spin–orbit coupling, which would split Ba 5p.", "The remaining notes are on the crystal's structure and ground state.", "The gap in r²SCAN+rVV10 is typically 20 to 30% too narrow, by our tests."], "values": {"filled_shells": {"Ba 5p": {"electrons_per_atom": 6.0, "centre_eV": -11.45, "lower_mark_eV": -12.2, "upper_mark_eV": -10.1}, "S 3p": {"electrons_per_atom": 5.5, "centre_eV": -0.84, "lower_mark_eV": -1.6, "upper_mark_eV": -0.3}}, "shares_within_0.3_eV_of_the_valence_band_top_percent": {"S 3p": 89, "Ba 5d": 5, "Sr 4d": 1, "the rest": 4}, "shares_within_0.3_eV_of_the_conduction_band_bottom_percent": {"Ba 5d": 84, "Sr 4d": 12, "S 3p": 2, "the rest": 2}, "shares_of_the_highest_filled_state_percent": {"S 3p": 97, "the rest": 3}, "shares_of_the_lowest_empty_state_percent": {"Ba 5d": 89, "Sr 4d": 9, "the rest": 2}}, "structure": {"cell": {"a": 4.464, "c": 12.599}, "sites": [["Ba", "1a", 0, 0, 0], ["Ba", "2h", 0.5, 0.5, 0.254], ["Sr", "1b", 0, 0, 0.5], ["S", "1c", 0.5, 0.5, 0], ["S", "1d", 0.5, 0.5, 0.5], ["S", "2g", 0, 0, 0.2575]], "relaxed_in": "r²SCAN+rVV10", "starting_structure": "a calculated one from the Open Quantum Materials Database"}, "ground_state": {"method": "r²SCAN+rVV10", "program": "our DFT code", "energy_above_hull_meV_per_atom": 20, "magnetic_order": "none"}, "notes_on_the_results": {"notes": ["The highest energy at which Ba 5p holds most of the states is −11.17 eV, and the next band begins 0.35 eV above that."]}, "run_times": {"this_property": ["Our DFT code, r²SCAN+rVV10 single point with density of states, 2 runs (8 atoms, 108 k-points, 845-point k-mesh for the density of states): 11 to 15 s each on 16 vCPUs (AMD EPYC).", "Of these, the runs added for the analysis of the shells (methods run: r²SCAN+rVV10) used 2.9 vCPU-minutes.", "Of these, the runs added for the analysis of the band edges (methods run: r²SCAN+rVV10) used 4.0 vCPU-minutes.", "A calculation may also rest on runs that weren't added for it."]}}